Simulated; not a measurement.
{"formula": "PtSbTe", "space_group": "Pmn2_1", "property": "band gap", "method": {"name": "HSE06, without phonons or spin–orbit coupling", "program": "dft", "known_error": "In our tests HSE06 closed several narrow gaps, of up to 0.3 eV, and an optical one of 0.75 eV. A zero can also be false where the real crystal has a lower symmetry."}, "notes": ["The calculation keeps the crystal's symmetry, so it could miss a gap that needs orbitals or charges to order, or atoms to pair."], "caution": "The crystal's structure or ground state is in some doubt; see the notes after the results.", "structure": {"cell": {"a": 4.159, "b": 5.464, "c": 6.536}, "sites": [["Pt", "2a", 0, 0.2373, 0], ["Sb", "2a", 0, 0.0308, 0.3692], ["Te", "2a", 0, 0.4639, 0.6297]], "relaxed_in": "r²SCAN+rVV10", "starting_structure": "a calculated one from the Alexandria database"}, "values": {"band_gap_eV": 0.0, "band_gap_with_spin_orbit_eV": null}, "ground_state": {"method": "r²SCAN+rVV10", "program": "dft", "energy_above_hull_meV_per_atom": 70, "band_gap_eV": 0.0, "band_gap_with_spin_orbit_eV": 0.0, "magnetic_order": "none"}, "notes_on_the_results": {"notes": ["HSE06 with spin–orbit coupling wasn't run, since so plain a metal would have no gap with it either.", "The remaining notes are on the crystal's structure and ground state.", "Another structure of this formula, one from the Materials Project in space group P2_13, lies 21 meV per atom below the crystal."]}, "run_times": {"this_property": ["HSE06 single point with band energies (6 atoms, 96 k-points, bands at 9 k-points): 33 s on 16 vCPUs (AMD EPYC).", "HSE06 single point (6 atoms, 96 k-points): 20 s on 16 vCPUs (AMD EPYC).", "Together these used 14 vCPU-minutes."]}}